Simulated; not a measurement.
{"formula": "Cs3Sb2Br9", "space_group": "P-3m1", "property": "the gap, split-off energies, and Rashba and valley splittings of an insulator", "method": {"name": "a study of the band edges with spin–orbit coupling, starting from the crystal as relaxed in r²SCAN+rVV10", "program": "dft", "settings": {"functional": "r2SCAN"}, "run_in": "r²SCAN with spin–orbit coupling", "as_run": ["The DFT code calculated the crystal again in r²SCAN with spin–orbit coupling, self-consistently and with no atom moved."], "in_general": "The DFT code finds the band edges self-consistently with spin–orbit coupling, on the ground state's structure. A Rashba or other linear coefficient is half the slope at which the spins' branches part, from where time reversal joins them. In r²SCAN, split-off energies lie typically 5% under the measurements in Carrier and Wei (arXiv:cond-mat/0403409). One giant Rashba splitting matches Sakano's photoemission (arXiv:1205.3005). The gaps are too narrow. The DFT code gives the levels and spins. Our own scripts take their differences and slopes, and take the crystal field out of a split-off energy by Hopfield's model."}, "notes": ["The DFT code calculated the crystal again in r²SCAN with spin–orbit coupling, self-consistently and with no atom moved.", "The crystal has an inversion, which with time reversal keeps every level twofold, so no band's spins are split."], "structure": {"cell": {"a": 7.829, "c": 9.668}, "sites": [["Cs", "1a", 0, 0, 0], ["Cs", "2d", "1/3", "2/3", 0.3305], ["Sb", "2d", "1/3", "2/3", 0.8087], ["Br", "3e", 0.5, 0, 0], ["Br", "6i", 0.1676, 0.8324, 0.6602]], "relaxed_in": "r²SCAN+rVV10", "starting_structure": "a measured one from the Crystallography Open Database"}, "values": {"band_gap_with_spin–orbit_coupling_in_r²SCAN_in_eV": 1.9, "split-off_energy_of_the_valence_edge_in_r²SCAN_in_eV": null, "spin_splitting_at_the_valence_edge_in_r²SCAN_in_meV": 0, "linear_coefficient_of_the_valence_edge's_spin_splitting_in_r²SCAN_in_eV_Å": 0, "share_of_Rashba's_pattern_in_the_valence_edge's_spins_in_r²SCAN_in_%": 0, "share_of_the_valence_edge's_spins_on_one_axis_in_r²SCAN_in_%": null, "overall_share_of_the_valence_edge's_spins_on_one_axis_in_r²SCAN_in_%": null, "split-off_energy_of_the_conduction_edge_in_r²SCAN_in_eV": null, "spin_splitting_at_the_conduction_edge_in_r²SCAN_in_meV": 0, "linear_coefficient_of_the_conduction_edge's_spin_splitting_in_r²SCAN_in_eV_Å": 0, "share_of_Rashba's_pattern_in_the_conduction_edge's_spins_in_r²SCAN_in_%": 0, "share_of_the_conduction_edge's_spins_on_one_axis_in_r²SCAN_in_%": null, "overall_share_of_the_conduction_edge's_spins_on_one_axis_in_r²SCAN_in_%": null, "valley_splitting_of_the_valence_edge_in_r²SCAN_in_meV": 0}, "notes_on_the_results": {"notes": ["Band gap with the coupling: 1.90 eV, indirect, from Γ to A, against 2.04 eV without it. At the valence edge's k-point the direct gap is only 29 meV wider.", "Without the coupling, the conduction edge at Γ has three levels within 649 meV. With it, the second pair of levels there lies 653 meV higher than the first, and the third 867 meV higher. The closest fit to one threefold level has a split-off energy of 436 meV. That doesn't count as a value, since levels so far apart may be unrelated, and fit by chance.", "Without the coupling, the valence edge isn't a threefold level that lies clear of the other bands, so it gets no split-off energy."]}, "run_times": {"this_calculation": ["r²SCAN single point, 2 runs (14 atoms): 11 s (100 k-points) and 16 s (18 k-points) on 4 vCPUs.", "r²SCAN single point with band energies (14 atoms, 18 k-points, bands at 44 k-points): 7 s on 16 vCPUs (Intel Xeon).", "r²SCAN single point with band energies, 2 runs (14 atoms, 18 k-points): 8 s (bands at 12 k-points) and 29 s (bands at 16 k-points) on 4 vCPUs.", "r²SCAN+SOC single point with band energies (14 atoms, 18 k-points, with a search for the band edges over many further k-points): 11 s on 16 vCPUs (Intel Xeon).", "Together these used 9.1 vCPU-minutes."]}}